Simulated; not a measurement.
{"formula": "Tl2TaSCl5", "space_group": "I4mm", "property": "spin–orbit splittings at the band edges", "method": {"name": "r²SCAN with spin–orbit coupling", "program": "dft", "known_error": "In our tests on 11 semiconductors with no atom heavier than tellurium, r²SCAN's split-off energies were typically 5% under the measured ones (in Carrier and Wei, arXiv:cond-mat/0403409), while its gaps are usually too narrow, and its spin splittings have had only one test against measurement (Sakano et al., arXiv:1205.3005)."}, "notes": ["The bands, and so the gap, were made self-consistent with spin–orbit coupling, with no atom moved.", "Coordinates of k are in the reciprocal axes of the conventional cell.", "The remaining notes are on the crystal's structure and ground state.", "The gap of a halide in r²SCAN+rVV10 is typically 25 to 35% too narrow, by our tests."], "structure": {"cell": {"a": 6.771, "c": 10.273}, "sites": [["Tl", "4b", 0, 0.5, 0], ["Ta", "2a", 0, 0, 0.2324], ["S", "2a", 0, 0, 0.0171], ["Cl", "2a", 0, 0, 0.4867], ["Cl", "8c", 0.2474, 0.2474, 0.2584]], "relaxed_in": "r²SCAN+rVV10", "starting_structure": "a calculated one from the Alexandria database"}, "values": {"r²SCAN_gap_without_the_coupling_eV": 2.29, "r²SCAN_gap_with_the_coupling_eV": 2.26, "valence_top_at": "zone-boundary point k = (0.5, 0.5, 0)", "conduction_bottom_at": "Γ", "valence_spin_splitting_meV": 0, "valence_spin_splitting_coefficient_α_eV_Å": 0.06, "conduction_spin_splitting_meV": 0, "conduction_spin_splitting_coefficient_α_eV_Å": 0.07}, "ground_state": {"method": "r²SCAN+rVV10", "program": "dft", "energy_above_hull_meV_per_atom": 0, "magnetic_order": "none"}, "notes_on_the_results": {"notes": ["Without the coupling, neither edge is a threefold level that lies clear of the other bands, so no split-off energy is given.", "Spins at the valence edge: the band's two branches lie within 1 meV of each other. Near the zone-boundary point k = (0.5, 0.5, 0) they part by 2αk, with a linear coefficient α of 0.06 eV Å across [0 0 1] and next to nothing along it. The spins circle round the point at right angles to k, in Rashba's pattern. Their component along any one axis makes up at most 58% of their squared length, with each direction of k weighted by its splitting squared. The points that are equivalent to it, or nearly, have other axes, and over them all the share is 50%. Rashba's pattern makes up 99% of the spins' squared length, with the same weights.", "Spins at the conduction edge: the band's two branches lie within 1 meV of each other. Near Γ they part by 2αk, with a linear coefficient α of 0.07 eV Å across [0 0 1] and next to nothing along it. The spins circle round the point at right angles to k, in Rashba's pattern. Their component along any one axis makes up at most 50% of their squared length, with each direction of k weighted by its splitting squared. Rashba's pattern makes up 100% of the spins' squared length, with the same weights."]}, "run_times": {"this_property": ["r²SCAN single point, 2 runs (9 atoms): 11 s (75 k-points) and 19 s (200 k-points) on 4 vCPUs (Intel Xeon).", "r²SCAN single point with band energies, 2 runs (9 atoms, 75 k-points): 11 s (bands at 7 k-points) and 17 s (bands at 35 k-points) on 4 vCPUs (Intel Xeon).", "r²SCAN+SOC single point with band energies (9 atoms, 75 k-points, with a search for the band edges over many further k-points): 16 s on 16 vCPUs (AMD EPYC).", "Together these used 8.1 vCPU-minutes."]}}